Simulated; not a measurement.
{"formula": "Bi3O4Cl", "space_group": "C2/c", "property": "the gap and the moments in HISS, a hybrid with two range separations", "method": {"name": "a middle-range hybrid, starting from the crystal as relaxed in r²SCAN", "program": "dft", "run_in": "HISS", "in_general": "HISS has exact exchange only at middle range (Lucero et al., 2012). Spin–orbit coupling and zero-point motion are left out. Allowing for those, in our tests it usually beat HSE06 in main-group semiconductors above 1.5 eV (tetrahedral ones mostly within 0.3), copper and silver halides, and wide-gap ionic crystals, though there it stays too narrow. Narrower gaps were too wide, and transition-metal oxides' by up to 3 eV. The DFT code gives the levels and the moments, and our own scripts find the band edges among them.", "caveats": ["Spin–orbit coupling, which is left out, may narrow this gap. In our tests on 266 insulators with bismuth, pooled over methods from PBE and r²SCAN to hybrids and G₀W₀, it took 0.45 eV off the gap in the median, and up to 1.7.", "The authors of HISS fitted its three parameters partly to the band gaps of a small set of solids, and this crystal may have been among them."]}, "notes": ["The DFT code calculated the crystal as relaxed in r²SCAN, with no atom moved, in HISS, which has exact exchange only at middle range, on PBE: at most 36%, where two electrons are 0.8 Å apart, and none where they meet or are far apart."], "values": {"band_gap_by_HISS_in_eV": 4.15, "excess_of_the_least_direct_gap_over_the_band_gap_by_HISS_in_eV": 0}, "structure": {"cell": {"a": 19.452, "b": 5.692, "c": 5.73, "beta": 105.69}, "sites": [["Bi", "4e", 0, 0.704, 0.25], ["Bi", "8f", 0.1455, 0.2051, 0.4365], ["O", "8f", 0.0648, 0.4312, 0.4829], ["O", "8f", 0.0927, 0.039, 0.1082], ["Cl", "4c", 0.25, 0.25, 0]], "relaxed_in": "r²SCAN", "starting_structure": "a measured one from the Crystallography Open Database"}, "notes_on_the_results": {"notes": ["Band gap (HISS): 4.15 eV, direct, at the zone-boundary point k = (1, 0, 0). Spin–orbit coupling, which is left out, may narrow this gap. In our tests on 266 insulators with bismuth, pooled over methods from PBE and r²SCAN to hybrids and G₀W₀, it took 0.45 eV off the gap in the median, and up to 1.7. r²SCAN's own gap is 3.00 eV, from the zone-boundary point k = (0.5, 0.5, 0) to the zone-boundary point k = (1, 0, 0), and its least direct gap is 3.08 eV. Here k is in the reciprocal axes of the conventional cell."]}, "run_times": {"this_calculation": ["HISS single point with band energies (16 atoms, 20 k-points, bands at 5 k-points): 2.6 min on 16 vCPUs (AMD EPYC)."]}}